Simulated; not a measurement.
{"formula": "Y5Sc5Sn6", "space_group": "Amm2", "property": "Mössbauer parameters", "of": {"nucleus": "119Sn"}, "method": {"name": "r²SCAN", "program": "dft", "known_error": "In our tests its isomer shifts missed 27 measured ones by 0.12 mm/s on average, and its splittings were typically a quarter off, and too large for tin(II)."}, "notes": ["The parameters are for atoms at rest. Velocities are for the γ ray of 23.87 keV. The splitting has the sign of eQVzz, for the excited level's tabulated quadrupole moment Q of −132 mb (Stone, IAEA, INDC(NDS)-0833, 2021). A site's number counts its element's sites in the structure's order.", "The hyperfine field rests on the calculated magnetic order, leaves out its orbital and dipolar parts, and isn't given as a value. At Sb in Pd₂MnSb it was 15% too large (Phys. Rev. C 13, OSTI 7362589).", "The isomer shift is against CaSnO₃ or SnO₂, from the density at the nucleus by a straight line that is fitted to the measured shifts of 27 sites. How well it ranks similar crystals hasn't been tested.", "Spin–orbit coupling is left out, which can move the gradients at and beside Sn. In our tests it moved some heavy elements' by next to nothing, and Bi's in Bi₂Se₃ by over half.", "The gradients are those of the magnetic state, whose order, uneven filling of the orbitals or slight distortion can give a site a gradient or an asymmetry that the structure's symmetry forbids."], "caution": "The crystal's structure or ground state is in some doubt; see the notes after the results.", "structure": {"cell": {"a": 6.264, "b": 15.059, "c": 8.757}, "sites": [["Y", "2a", 0, 0, 0], ["Y", "4d", 0, 0.1189, 0.3644], ["Y", "4e", 0.5, 0.1199, 0.1241], ["Sc", "2b", 0.5, 0, 0.4876], ["Sc", "8f", 0.2506, 0.1672, 0.7441], ["Sn", "2a", 0, 0, 0.6437], ["Sn", "2b", 0.5, 0, 0.8397], ["Sn", "4d", 0, 0.2002, 0.0446], ["Sn", "4e", 0.5, 0.1955, 0.4457]], "relaxed_in": "r²SCAN", "starting_structure": "a guess, made by putting other elements into another crystal's structure, and relaxing or resizing it with learned potentials"}, "values": {"sites": {"Sn1": {"isomer_shift_mm_per_s": 1.81, "quadrupole_splitting_mm_per_s": -1.27, "Vzz_1e21_V_per_m2": 14.9, "asymmetry": 0.39, "Vzz_axis": "along a", "contact_hyperfine_field_T": null}, "Sn2": {"isomer_shift_mm_per_s": 1.77, "quadrupole_splitting_mm_per_s": -0.89, "Vzz_1e21_V_per_m2": 10.6, "asymmetry": 0.23, "Vzz_axis": "along a", "contact_hyperfine_field_T": null}, "Sn3": {"isomer_shift_mm_per_s": 1.78, "quadrupole_splitting_mm_per_s": -0.96, "Vzz_1e21_V_per_m2": 11.1, "asymmetry": 0.47, "Vzz_axis": "along a", "contact_hyperfine_field_T": null}, "Sn4": {"isomer_shift_mm_per_s": 1.77, "quadrupole_splitting_mm_per_s": -0.86, "Vzz_1e21_V_per_m2": 9.9, "asymmetry": 0.56, "Vzz_axis": "along a", "contact_hyperfine_field_T": null}}, "mean_isomer_shift_mm_per_s": 1.78}, "ground_state": {"method": "r²SCAN", "program": "dft", "energy_above_hull_meV_per_atom": 4, "magnetic_order": "ferromagnetic", "kind_of_order_is_decided_in_this_method": false}, "notes_on_the_results": {"notes": ["At Sn1 the calculation gives a contact hyperfine field of −6.0 T, counted as positive along the crystal's net spin moment.", "At Sn2 the calculation gives a contact hyperfine field of −6.5 T, counted as positive along the crystal's net spin moment.", "At Sn3 the calculation gives a contact hyperfine field of −6.4 T, counted as positive along the crystal's net spin moment.", "At Sn4 the calculation gives a contact hyperfine field of −6.4 T, counted as positive along the crystal's net spin moment.", "By Löwdin's projections, Sn1's valence shell holds 1.40 s and 3.40 p electrons, of which the p orbital along the axis of Vzz holds 1.04 electrons, and the two across it 1.18 each on average; Sn2's valence shell holds 1.39 s and 3.42 p electrons, of which the p orbital along the axis of Vzz holds 1.05 electrons, and the two across it 1.18 each on average; Sn3's valence shell holds 1.38 s and 3.39 p electrons, of which the p orbital along the axis of Vzz holds 1.05 electrons, and the two across it 1.17 each on average. These counts move charge from anions to cations, so they compare only between sites with like neighbours, and to about 0.03 electron. In our tests an imbalance of under 0.2 electron followed the gradient poorly. In a few test crystals an s electron was worth about +3.6 mm/s of shift, and a p electron −0.4.", "The remaining notes are on the crystal's structure and ground state.", "The magnetic order is undecided, since the lowest states are too close to rank with confidence. DFT often gives a metal weak moments that the real one lacks, so this one's may not be real."]}, "run_times": {"this_property": ["r²SCAN single point with electric field gradients, 2 runs (16 atoms, spin-polarised): 2.1 min (252 k-points) and 2.6 min (504 k-points) on 16 vCPUs (AMD EPYC).", "r²SCAN single point (16 atoms, 252 k-points, spin-polarised): 2.1 min on 16 vCPUs (AMD EPYC).", "Together these used 1.8 vCPU-hours."]}}